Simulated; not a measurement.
{"formula": "Ru2TiAl", "space_group": "P4/mmm", "property": "electric field gradients and quadrupole couplings", "method": {"name": "r²SCAN", "program": "dft", "known_error": "In our tests on 74 crystals, 83 quadrupole couplings of various elements lay typically 10% from the measured ones, and within 25% four times in five, though small ones can be far off."}, "notes": ["The gradients are for atoms at rest. Vzz is the tensor's principal value of largest size. A coupling is the size of eQVzz/h, for the isotope's tabulated quadrupole moment Q (Stone, IAEA, INDC(NDS)-0833, 2021)."], "caution": "Some of these results are doubtful; see the notes after them.", "structure": {"cell": {"a": 4.254, "c": 3.05}, "sites": [["Ru", "2e", 0, 0.5, 0.5], ["Ti", "1a", 0, 0, 0], ["Al", "1c", 0.5, 0.5, 0]], "relaxed_in": "r²SCAN", "starting_structure": "a calculated one from the Open Quantum Materials Database"}, "values": {"sites": {"Ru": {"Vzz_1e21_V_per_m2": -5.03, "asymmetry": 0.26, "isotope": "101Ru", "quadrupole_coupling_size_MHz": 56.0, "highest_NQR_line_MHz": 16.6}, "Ti": {"Vzz_1e21_V_per_m2": -0.02}, "Al": {"Vzz_1e21_V_per_m2": 0.78, "asymmetry": 0.0, "Vzz_axis": "along c", "isotope": "27Al", "quadrupole_coupling_size_MHz": 2.76, "highest_NQR_line_MHz": 0.827}}}, "ground_state": {"method": "r²SCAN", "program": "dft", "energy_above_hull_meV_per_atom": 0, "magnetic_order": "none"}, "notes_on_the_results": {"notes": ["By Löwdin's projections, Al's p orbital along the axis of Vzz holds 0.72 electrons, and the two across it 0.82 each on average. These counts move charge from anions to cations, so they compare only between sites with like neighbours, and to about 0.03 electron. In our tests an imbalance of under 0.2 electron followed the gradient poorly.", "At Ru and Ti, a coarser mesh of k-points may change the gradient by up to a quarter, or by 0.04 × 10²¹ V/m² where it is small.", "At Ti the asymmetry comes out as 0.00, and 49Ti's coupling and highest NQR line as 0.116 and 0.025 MHz. Only Vzz is given as a value, and it shows only that the gradient is near zero, since in a metal so small a one may be mostly the k-mesh's noise."]}, "run_times": {"this_property": ["r²SCAN single point with electric field gradients (4 atoms, 17,576 k-points): 11 s on 16 vCPUs (AMD EPYC).", "r²SCAN single point with electric field gradients (4 atoms, 7,056 k-points): 33 s on 4 vCPUs (Intel Xeon).", "r²SCAN single point (4 atoms, 3,630 k-points): 24 s on 4 vCPUs (Intel Xeon).", "Together these used 6.7 vCPU-minutes."]}}